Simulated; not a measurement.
{"formula": "CaCu2AgAs2", "space_group": "P-3m1", "property": "electric field gradients and quadrupole couplings", "method": {"name": "r²SCAN", "program": "dft", "known_error": "In our tests on 74 crystals, 83 quadrupole couplings of various elements lay typically 10% from the measured ones, and within 25% four times in five, though small ones can be far off."}, "notes": ["The gradients are for atoms at rest. Vzz is the tensor's principal value of largest size. A coupling is the size of eQVzz/h, for the isotope's tabulated quadrupole moment Q (Stone, IAEA, INDC(NDS)-0833, 2021)."], "caution": "Some of these results are doubtful; see the notes after them.", "values": {"sites": {"Ca": {"Vzz_1e21_V_per_m2": 0.3, "asymmetry": 0.0, "isotope": "43Ca", "quadrupole_coupling_size_MHz": 0.3, "highest_NQR_line_MHz": 0.064}, "Cu": {"Vzz_1e21_V_per_m2": 2.37, "asymmetry": 0.0, "Vzz_axis": "along c", "isotope": "63Cu", "quadrupole_coupling_size_MHz": 12.6, "highest_NQR_line_MHz": 6.31}, "Ag": {"Vzz_1e21_V_per_m2": -0.51, "asymmetry": 0.0}, "As": {"Vzz_1e21_V_per_m2": -3.09, "asymmetry": 0.0, "isotope": "75As", "quadrupole_coupling_size_MHz": 23.3, "highest_NQR_line_MHz": 11.6}}}, "structure": {"cell": {"a": 4.08, "c": 7.569}, "sites": [["Ca", "1a", 0, 0, 0], ["Cu", "2d", "1/3", "2/3", 0.3103], ["Ag", "1b", 0, 0, 0.5], ["As", "2d", "1/3", "2/3", 0.7474]], "relaxed_in": "r²SCAN", "starting_structure": "a calculated one from the Alexandria database"}, "ground_state": {"method": "r²SCAN", "program": "dft", "energy_above_hull_meV_per_atom": 70, "magnetic_order": "none"}, "notes_on_the_results": {"notes": ["By Löwdin's projections, Cu's d orbitals hold 9.73 electrons, and dxy + dx²−y² − (dxz + dyz)/2 − dz² is −0.10, with z along the axis of Vzz. These counts move charge from anions to cations, so they compare only between sites with like neighbours, and to about 0.03 electron. A positive imbalance makes Vzz more positive, but uneven p orbitals, which aren't counted, often outweigh it.", "At Ca, Ag and As, a coarser mesh of k-points may change the gradient by up to a quarter, or by 0.04 × 10²¹ V/m² where it is small."]}, "run_times": {"this_property": ["r²SCAN single point with electric field gradients (6 atoms, 4,400 k-points): 24 s on 16 vCPUs (Intel Xeon).", "r²SCAN single point with electric field gradients (6 atoms, 1,944 k-points): 17 s on 4 vCPUs (AMD EPYC).", "r²SCAN single point (6 atoms, 972 k-points): 22 s on 4 vCPUs (AMD EPYC).", "Together these used 9.0 vCPU-minutes."]}}